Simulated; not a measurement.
{"formula": "CsKHfSe3", "space_group": "C2/c", "property": "orbital make-up of the electronic states", "method": {"name": "r²SCAN+rVV10, with Löwdin's projections of the states", "program": "our DFT code", "known_error": "In our tests on 61 crystals, our DFT code and VASP agreed within 0.05 eV on a centre and 1 point on a share nine times in ten, but another choice of orbitals often changes a share by 10 to 60% of itself, and typically moves a centre by 0.1 eV, or by 0.3 for an early metal's d and 0.7 for a metal's p."}, "notes": ["Our DFT code projects the states on free atoms' orbitals, made orthogonal by Löwdin's method, and our own script averages over energy, so counts and shares are approximate.", "A shell's centre is the mean energy of the middle 80% of its filled states, over all its element's atoms, and its marks are the means around their 10% and 90% points. Its count includes its share of the bonds, so a formally empty shell has one too.", "Energies are from the valence-band top, and states are counted down to −17 eV. A shell may have gaps between its marks, so its centre is a mean and needn't be a level. Weight in a distant band can pull a mark far out, and the centre too.", "The shares of the highest filled and the lowest empty state are means over any states that are degenerate with them. Those within 0.3 eV can differ, since a flatter band nearby can outweigh that state.", "The rest of the states lies in shells that aren't named, such as most elements' outer s, or in no orbital, as between the atoms. Most metals' empty p shells aren't projected on, so their neighbours' counts and shares take in part of that weight.", "The empty d shell of Cs isn't projected on, so the other atoms' shares take in part of that weight.", "These states are calculated without spin–orbit coupling, which would split Cs 5p, Hf 5d and Se 4p.", "The remaining notes are on the crystal's structure and ground state.", "The gap in r²SCAN+rVV10 is typically 20 to 30% too narrow, by our tests."], "values": {"filled_shells": {"Cs 5p": {"electrons_per_atom": 6.0, "centre_eV": -8.1, "lower_mark_eV": -8.2, "upper_mark_eV": -8.0}, "K 3p": {"electrons_per_atom": 6.0, "centre_eV": -13.46, "lower_mark_eV": -13.6, "upper_mark_eV": -13.1}, "Hf 5d": {"electrons_per_atom": 2.7, "centre_eV": null, "lower_mark_eV": null, "upper_mark_eV": -1.2}, "Se 4p": {"electrons_per_atom": 4.9, "centre_eV": -1.73, "lower_mark_eV": -3.2, "upper_mark_eV": -0.5}}, "shares_within_0.3_eV_of_the_valence_band_top_percent": {"Se 4p": 93, "Hf 5d": 2, "the rest": 4}, "shares_within_0.3_eV_of_the_conduction_band_bottom_percent": {"Hf 5d": 72, "Se 4p": 14, "the rest": 13}, "shares_of_the_highest_filled_state_percent": {"Se 4p": 97, "Hf 5d": 1, "the rest": 3}, "shares_of_the_lowest_empty_state_percent": {"Hf 5d": 69, "Se 4p": 15, "the rest": 16}}, "structure": {"cell": {"a": 7.632, "b": 15.467, "c": 7.136, "beta": 104.04}, "sites": [["Cs", "4e", 0, 0.2541, 0.25], ["K", "4e", 0, 0.5911, 0.25], ["Hf", "4e", 0, 0.9532, 0.25], ["Se", "4e", 0, 0.7927, 0.25], ["Se", "8f", 0.2215, 0.0435, 0.5063]], "relaxed_in": "r²SCAN+rVV10", "starting_structure": "a calculated one from the Alexandria database"}, "ground_state": {"method": "r²SCAN+rVV10", "program": "our DFT code", "energy_above_hull_meV_per_atom": 24, "magnetic_order": "none"}, "notes_on_the_results": {"notes": ["Part of Hf 5d lies far down, among the s bands, which pull its lower mark down to −9.4 eV, and can pull its centre too, which comes out at −2.68 eV, so neither is given as a value.", "The highest energy at which Cs 5p holds most of the states is −7.91 eV, and the next band begins 4.00 eV above that. The highest energy at which K 3p holds most of the states is −13.36 eV, and the next band begins 0.60 eV above that."]}, "run_times": {"this_property": ["Our DFT code, r²SCAN+rVV10 single point with density of states (12 atoms, 4×4×4 k-mesh, 648-point k-mesh for the density of states): 82 s on 16 vCPUs (Intel Xeon)."]}}